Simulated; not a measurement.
{"formula": "Ca2Bi", "space_group": "I4/mmm", "property": "band gap under pressure", "method": {"name": "r²SCAN+rVV10, from cells of slightly less and more volume with the shape and atoms relaxed, at 0 K", "program": "dft", "known_error": "In our tests of r²SCAN on nine mostly stiff crystals without moments, the gap's dE/d ln V was on average 1.0 eV from the measured one and its dE/dP 7 meV per GPa, though a soft crystal's error per GPa can be many times that."}, "notes": ["The remaining notes are on the crystal's structure and ground state.", "The ground state's two gaps alone don't show whether spin–orbit coupling has inverted the bands.", "Without spin–orbit coupling, the gap in r²SCAN+rVV10 of a compound of Pb, Bi or Po can be far wider than the real one, as it is in PbTe and Bi₂Te₃."], "caution": "Some of these results are doubtful; see the notes after them.", "values": {"gap_slope_with_pressure_meV_per_GPa": -26.0, "gap_slope_with_log_volume_eV": 0.91, "least_direct_gap_slope_with_log_volume_eV": 1.8, "hydrostatic_bulk_modulus_GPa": 35.1}, "structure": {"cell": {"a": 4.813, "c": 16.887}, "sites": [["Ca", "4c", 0, 0.5, 0], ["Ca", "4e", 0, 0, 0.174], ["Bi", "4e", 0, 0, 0.3635]], "relaxed_in": "r²SCAN+rVV10", "starting_structure": "a calculated one from the Materials Project"}, "ground_state": {"method": "r²SCAN+rVV10", "program": "dft", "energy_above_hull_meV_per_atom": 0, "band_gap_eV": 0.13, "band_gap_with_spin_orbit_eV": 0.13, "magnetic_order": "none"}, "notes_on_the_results": {"notes": ["With 1% less and more volume (steps of 0.01 in ln V), and the shape and atoms relaxed, the pressure changes by +0.36 and −0.34 GPa, which is a bulk modulus of 35.1 GPa. Each 1% of volume changes a by 0.38% and c by 0.24%.", "The r²SCAN+rVV10 gap changes by −10 meV when squeezed and by +8 meV when stretched, so dE/d ln V is 0.91 eV and dE/dP is −26.0 meV per GPa.", "The least direct gap changes by −18 meV when squeezed and by +18 meV when stretched, so its dE/d ln V is 1.80 eV and its dE/dP is −51.4 meV per GPa.", "A slope of under 1 eV in the volume is within the method's error, so even its sign is unsure.", "Spin–orbit coupling may invert the bands, and these values, which leave it out, could then be far off."]}, "run_times": {"this_property": ["r²SCAN+rVV10 relaxation in a fixed cell, 5 runs (6 atoms, 243 k-points): from 7 s (1 step) to 18 s (3 steps) on 16 vCPUs, summing to 67 s.", "r²SCAN+rVV10 single point with band energies, 3 runs (6 atoms, 147 k-points, bands at 68 k-points): 9 to 10 s each on 4 vCPUs (AMD EPYC), summing to 28 s.", "Together these used 20 vCPU-minutes."]}}